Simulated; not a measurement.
{"formula": "NaBaBi", "space_group": "P-62m", "property": "spin–orbit splittings at the band edges", "method": {"name": "r²SCAN with spin–orbit coupling", "program": "dft", "known_error": "In our tests on 11 semiconductors with no atom heavier than tellurium, r²SCAN's split-off energies were typically 5% under the measured ones (in Carrier and Wei, arXiv:cond-mat/0403409), while its gaps are usually too narrow, and its spin splittings have had only one test against measurement (Sakano et al., arXiv:1205.3005)."}, "notes": ["The bands, and so the gap, were made self-consistent with spin–orbit coupling, with no atom moved.", "The remaining notes are on the crystal's structure and ground state.", "The ground state's two gaps alone don't show whether spin–orbit coupling has inverted the bands.", "Without spin–orbit coupling, the gap in r²SCAN+rVV10 of a compound of Pb, Bi or Po can be far wider than the real one, as it is in PbTe and Bi₂Te₃.", "With spin–orbit coupling a gap in r²SCAN+rVV10 is usually too narrow, unless the bands are inverted, so it needn't be nearer the real one than the gap without."], "caution": "Some of these results are doubtful; see the notes after them.", "values": {"r²SCAN_gap_without_the_coupling_eV": 0.92, "r²SCAN_gap_with_the_coupling_eV": 0.55, "valence_top_at": "Γ", "conduction_bottom_at": "Γ", "valence_spin_splitting_meV": 0, "valence_spin_splitting_coefficient_α_eV_Å": "under 0.05", "conduction_spin_splitting_meV": 0, "conduction_spin_splitting_coefficient_α_eV_Å": "under 0.05"}, "structure": {"cell": {"a": 8.6, "c": 5.125}, "sites": [["Na", "3f", 0.2404, 0, 0], ["Ba", "3g", 0.5811, 0, 0.5], ["Bi", "1b", 0, 0, 0.5], ["Bi", "2c", "1/3", "2/3", 0]], "relaxed_in": "r²SCAN+rVV10", "starting_structure": "a measured one from the Crystallography Open Database"}, "ground_state": {"method": "r²SCAN+rVV10", "program": "dft", "energy_above_hull_meV_per_atom": 0, "magnetic_order": "none"}, "notes_on_the_results": {"notes": ["In so narrow a gap the coupling may have inverted the bands, which this calculation doesn't check.", "Without the coupling, the valence edge at Γ has three levels within 240 meV. With it, the second pair of levels there lies 182 meV lower than the first, and the third 598 meV lower. The closest fit to one threefold level has a split-off energy of 474 meV. That doesn't count as a value, since without the coupling another level lies only 125 meV beyond them, and may be among those pairs.", "Without the coupling, the conduction edge isn't a threefold level that lies clear of the other bands, so it gets no split-off energy.", "Spins at the valence edge: the band's two branches lie within 1 meV of each other. Near Γ they have no splitting that is linear in k, or one with a coefficient under 0.05 eV Å.", "Spins at the conduction edge: the band's two branches lie within 1 meV of each other. Near Γ they have no splitting that is linear in k, or one with a coefficient under 0.05 eV Å."]}, "run_times": {"this_property": ["r²SCAN single point, 2 runs (9 atoms): 10 s (45 k-points) and 18 s (200 k-points) on 4 vCPUs (AMD EPYC).", "r²SCAN single point with band energies (9 atoms, 96 k-points, bands at 72 k-points): 14 s on 16 vCPUs (AMD EPYC).", "r²SCAN single point with band energies (9 atoms, 96 k-points, bands at 3 k-points): 15 s on 4 vCPUs (AMD EPYC).", "r²SCAN+SOC single point with band energies (9 atoms, 96 k-points, with a search for the band edges over many further k-points): 35 s on 16 vCPUs (AMD EPYC).", "Together these used 16 vCPU-minutes."]}}